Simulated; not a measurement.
{"formula": "Mg8AuAl2", "space_group": "Immm", "property": "Mössbauer parameters", "of": {"nucleus": "197Au"}, "method": {"name": "r²SCAN", "program": "dft", "known_error": "Those of linear gold(I) were 11 to 38% too small, and those of square-planar gold(III) up to 1.9 mm/s off, most of all where the measured one is near zero."}, "notes": ["Spin–orbit coupling is left out, which can move the gradients at and beside Au. In our tests it moved some heavy elements' by next to nothing, and Bi's in Bi₂Se₃ by over half.", "The line was fitted to shifts from −1.47 to +2.45 mm/s, so one outside that range may be further off."], "structure": {"cell": {"a": 4.804, "b": 6.548, "c": 14.363}, "sites": [["Mg", "4g", 0, 0.2546, 0], ["Mg", "4i", 0, 0, 0.1794], ["Mg", "8l", 0, 0.2362, 0.3577], ["Au", "2b", 0, 0.5, 0.5], ["Al", "4j", 0.5, 0, 0.319]], "relaxed_in": "r²SCAN", "starting_structure": "a calculated one from the Alexandria database"}, "values": {"sites": {"Au": {"isomer_shift_mm_per_s": null, "quadrupole_splitting_mm_per_s": -0.75, "Vzz_1e21_V_per_m2": -6.77, "asymmetry": 0.51, "Vzz_axis": "along b"}}}, "ground_state": {"method": "r²SCAN", "program": "dft", "energy_above_hull_meV_per_atom": 45, "magnetic_order": "none"}, "notes_on_the_results": {"notes": ["The parameters are for atoms at rest. Velocities are for the γ ray of 77.3 keV. The splitting has the sign of eQVzz, for the ground level's tabulated quadrupole moment Q of +547 mb (Stone, IAEA, INDC(NDS)-0833, 2021).", "At Au the isomer shift comes out as +5.02 mm/s.", "At Au, a coarser mesh of k-points changes the quadrupole splitting by 0.04 mm/s.", "By Löwdin's projections in the DFT code, Au's d orbitals hold 9.81 electrons, and dxy + dx²−y² − (dxz + dyz)/2 − dz² is 0.00, with z along the axis of Vzz. These counts move charge from anions to cations, so they compare only between sites with like neighbours, and to about 0.03 electron. A positive imbalance makes Vzz more positive, but uneven p orbitals, which aren't counted, often outweigh it.", "The isomer shift is against a source in Pt, from the density at the nucleus by a straight line that is fitted to the measured shifts of 12 sites. It misses those by nearly a fifth of their range, so the shift isn't given as a value."]}, "run_times": {"this_property": ["r²SCAN single point with electric field gradients (11 atoms, 960 k-points): 75 s on 4 vCPUs (Intel Xeon).", "r²SCAN single point with electric field gradients on a coarser k-mesh as a check (11 atoms, 432 k-points): 52 s on 4 vCPUs (Intel Xeon).", "r²SCAN single point (11 atoms, 432 k-points): 13 s on 16 vCPUs (Intel Xeon).", "Together these used 12 vCPU-minutes."]}}